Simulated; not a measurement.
{"formula": "Cr5B3", "space_group": "I4/mcm", "property": "relaxed structure and ground state", "method": {"name": "PBE0", "program": "dft", "in_general": "The crystal is relaxed with density functional theory in a plane-wave PAW code, using PBE0, a hybrid functional with a quarter of exact exchange, with spin. DFT starts from a learned potential's guess (PET-MAD or PET-OMat) where that lies near the starting structure, and from the starting structure too where the guess goes far. A few collinear magnetic orders are tried wherever a moment survives, and the relaxation keeps the starting symmetry unless such an order lowers it. All this is at 0 K, for perfectly ordered crystals, without zero-point energy, spin–orbit coupling, a Hubbard U or long-range dispersion forces. Here r²SCAN relaxes each crystal first and searches its magnetic orders. PBE0 then relaxes it again on a coarser k-mesh, and its energy is corrected to the usual mesh by the change that r²SCAN shows between the two. In HSE06, where we tested it, that leaves an error of about 2 meV per atom in an insulator, and up to 20 in a metal. Where both functionals give a crystal no moments and a gap of over 0.15 eV, and r²SCAN shows that the coarser mesh displaces its structure, that is corrected in the same way.", "caveats": ["In a magnetic alloy or element, PBE0 has several states of the d orbitals, and one of lower symmetry may lie below this one. In our tests in HSE06 one did in four of eight such metals, by 0.04 to 0.21 eV per atom."]}, "notes": ["In a magnetic alloy or element, PBE0 has several states of the d orbitals, and one of lower symmetry may lie below this one. In our tests in HSE06 one did in four of eight such metals, by 0.04 to 0.21 eV per atom."], "values": {"volume_Å3_per_atom": 9.28, "density_g_per_cm3": 6.54, "formation_energy_eV_per_atom": 0.143, "band_gap_eV": 0.0, "magnetic_order": "ferrimagnetic", "net_spin_moment_μB_per_formula_unit": 1.36, "largest_atomic_spin_moment_μB": 2.22}, "structure": {"cell": {"a": 5.429, "c": 10.078}, "sites": [["Cr", "4c", 0, 0, 0], ["Cr", "16l", 0.1722, 0.6722, 0.1447], ["B", "4a", 0, 0, 0.25], ["B", "8h", 0.3851, 0.8851, 0]], "relaxed_in": "PBE0", "starting_structure": "a calculated one from the Materials Project", "before_relaxation": {"space_group": "I4/mcm", "cell": {"a": 5.41, "c": 9.864}, "sites": [["Cr", "4c", 0, 0, 0], ["Cr", "16l", 0.1711, 0.6711, 0.146], ["B", "4a", 0, 0, 0.25], ["B", "8h", 0.3819, 0.8819, 0]]}}, "notes_on_the_results": {"notes": ["Relaxed Cr₅B₃: space group I4/mcm, 16 atoms in the primitive cell, 9.28 Å³ per atom, 6.54 g/cm³", "Neighbours: Cr1 has 6 B (4 at 2.18 and 2 at 2.52 Å) and 8 Cr at 2.48 Å [CrB₆ octahedron, uneven bonds]. Cr2 has 5 B (2 at 2.16, 1 at 2.19 and 2 at 2.27 Å) and 11 Cr at 2.43 to 2.92 Å. B1 has 10 Cr (8 at 2.27 and 2 at 2.52 Å). B2 has 1 B at 1.76 Å and 8 Cr (4 at 2.16, 2 at 2.18 and 2 at 2.19 Å).", "Formation energy: 0.143 eV per atom, from antiferromagnetic bcc Cr (space group Im-3m) and α-rhombohedral B (space group R-3m).", "Magnetism: ferrimagnetic, with a net moment of 1.36 μB per formula unit (μ₀M = 0.213 T). Spins are parallel out to 2.43 Å, and opposed in all of the Cr1–Cr2 pairs at 2.48 Å and in none of the Cr2–Cr2 pairs at 2.64 Å. The moments within atomic spheres, whose radii are about 0.4 of each atom's shortest bond and so grow with it, are Cr1 −2.22, Cr2 1.00, B1 −0.12, B2 −0.07 μB. r²SCAN gives smaller moments or none. These came from a start with parallel high spins in PBE0, which ended 83 meV per atom below its run from r²SCAN's state, before any atom moved. Opposed spins of that size weren't tried, so they may lie lower.", "PBE0 began from r²SCAN's result, and ran on a coarser k-mesh. r²SCAN doesn't end in one state on that mesh and on the usual one, so it can't correct the energy for that mesh, which may leave it off by up to 50 meV per atom.", "r²SCAN had relaxed the crystal to 9.02 Å³ per atom.", "Band gap (PBE0): none, so it is a metal."]}, "run_times": {"this_calculation": ["The learned potential PET-OMat, first guess at the structure, which DFT may not use (16 atoms): 9 s on 4 vCPUs (AMD EPYC).", "r²SCAN single point, 20 runs: from 7 s (16 atoms, 245 k-points, light settings) to 1.7 min (32 atoms, 128 k-points, spin-polarised, light settings) on 4 vCPUs, summing to 9.4 min.", "r²SCAN single point, 8 runs (spin-polarised): from 11 s to 55 s (both of those: 32 atoms, 128 k-points, light settings) on 16 vCPUs, summing to 2.9 min.", "r²SCAN single point (16 atoms, 245 k-points, spin-polarised, light settings): 3 s on one H100 GPU.", "r²SCAN relaxation, 3 runs (16 atoms, 245 k-points, spin-polarised): from 36 s (6 steps) to 62 s (9 steps) on 16 vCPUs (AMD EPYC), summing to 2.6 min.", "r²SCAN relaxation, 3 runs (16 atoms, 245 k-points, spin-polarised): from 27 s (6 steps) to 95 s (8 steps) on 4 vCPUs, summing to 3.2 min.", "r²SCAN single point, 2 runs (16 atoms, 200 k-points, spin-polarised, light settings): 40 to 83 s each on 4 vCPUs (AMD EPYC).", "r²SCAN single point (16 atoms, 200 k-points, spin-polarised, light settings): 39 s on 16 vCPUs (Intel Xeon 6975P-C).", "PBE0 single point, 3 runs (16 atoms, 75 k-points): from 91 s to 20 min (spin-polarised) on 16 vCPUs, summing to 38 min.", "PBE0 relaxation (16 atoms, 75 k-points, spin-polarised, 6 steps): 34 min on 16 vCPUs (AMD EPYC).", "Together these used 22 vCPU-hours and 3 s of an H100."]}}